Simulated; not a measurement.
{"material": "amorphous As₄₂Se₅₈", "family": "selector and phase-change alloys", "design": {"base": "As", "second": "Se", "second_percent": 58, "third": null, "third_percent": 0, "fourth": null, "fourth_percent": 0}, "nominal_atomic_percent": {"As": 42.0, "Se": 58.0}, "method": "One cell of this glass, which learned potentials quenched from the melt and DFT then relaxed. One cell's values scatter about the glass's. The melts were cooled under a load, which was chosen to bring six trial glasses near their measured densities. So fast a quench leaves more disorder than a real glass has, and the composition may really crystallise or unmix. VASP then calculated the cells in r²SCAN+rVV10 at one k-point, without spin. A cell counts as relaxed if no force is over 0.15 eV/Å. A learned potential proposes how the ions follow a strain or a field, and directions in which it slides are pinned. That can leave one cell's modulus a fifth too high. The moduli are Voigt's averages, an upper bound. Neighbours are counted within 0.4 Å of the sum of their covalent radii but not across four-membered rings, and their means are over the atoms. The mean bond length averages each kind of bond's median. The formation energy is from the elements' crystals and molecules, whose runs had their own cutoff and k-meshes, with no correction. The electrons' responses are plain r²SCAN's. The spectrum is of independent electrons on a finer mesh, with the empty bands raised by HSE06's shift. Tauc's line is fitted where α is 100,000 to 400,000 per cm. The index is at 1550 nm, from that spectrum alone. The index leaves out the defects' absorption, below the Tauc gap or under 0.25 eV in r²SCAN. A nearly gapless cell's index can be a fifth from the others'.", "check_against_measurements": {"summary": "Against measurements on chalcogenide films and glasses, this method's mean error, and its root-mean-square error in a change, were: density 3% low and 4% (32 cases, and 1 with no value); Young's modulus 14% low and 20% (32 cases); index 7% high and 11% (18 cases); dielectric constant κ 4% high and 24% (8 cases, and 2 with no value); Tauc gap 22% low and 29% (27 cases). Over amorphous materials of all sorts, they were 1% high and 2% for 50 bond lengths, and 1% high and 13% for 53 coordination numbers. Between like materials the Tauc gap did no better than predicting no change. There were too few cases to judge dielectric constant κ. No formation energy or thermal conductivity was compared.", "properties": {"density": {"bar": "met", "least_change_taken_as_resolved": "10%"}, "Young's modulus": {"bar": "missed, with an error in a change of 20%, against a bar of 13% and 44% for predicting no change", "least_change_taken_as_resolved": "22%"}, "refractive index": {"bar": "missed, with an error in a change of 11%, against a bar of 3.5% and 22% for predicting no change", "least_change_taken_as_resolved": "13%"}, "mean bond length": {"bar": "missed, with an error in a change of 2.7% among films, against a bar of 2% and 22% for predicting no change", "least_change_taken_as_resolved": "4%"}, "mean coordination number": {"bar": "missed, with an error in a change of 13% (15% among films), against a bar of 10% and 69% for predicting no change", "least_change_taken_as_resolved": "17%"}}, "failed": {"Tauc gap, between like materials": "an error in a change of 29%, against a bar of 9% and 24% for predicting no change"}}, "atoms_in_the_cell": {"As": 42, "Se": 58}, "density_g_per_cm3": 4.504, "youngs_modulus_gpa": 17.264, "mean_coordination": 2.42, "mean_bond_length_angstrom": 2.43, "formation_energy_ev_per_atom": -0.034, "static_dielectric_constant": 12.299, "refractive_index": 2.933, "tauc_gap_ev": 1.558, "bulk_modulus_gpa": 13.788, "shear_modulus_gpa": 6.684, "electronic_dielectric_constant": 8.73, "hse06_gap_between_levels_at_gamma_ev": 0.804, "failures": [], "structure_from_the_learned_potential": {"cubic_cell_side_angstrom": 14.238, "positions_angstrom": {"As": [[6.448, 5.621, 12.415], [10.134, 2.845, 4.024], [0.547, 2.782, 3.994], [5.883, 13.985, 1.862], [7.341, 1.489, 6.167], [14.048, 7.586, 6.672], [6.263, 1.067, 13.177], [9.079, 2.192, 0.928], [1.697, 13.83, 10.421], [5.005, 8.752, 6.217], [13.116, 8.949, 0.923], [4.016, 13.476, 7.608], [9.653, 4.111, 7.653], [6.868, 7.322, 9.157], [6.463, 9.106, 0.904], [5.855, 12.301, 4.889], [9.266, 9.6, 12.07], [2.866, 5.33, 7.611], [0.996, 8.225, 12.234], [3.502, 2.734, 4.748], [2.551, 9.696, 0.934], [3.757, 4.233, 0.321], [11.226, 11.384, 3.185], [13.613, 7.422, 9.132], [9.678, 9.158, 0.265], [8.504, 12.855, 11.869], [10.191, 7.605, 7.987], [0.622, 10.964, 3.915], [10.869, 2.216, 10.454], [12.923, 14.116, 12.187], [12.953, 6.233, 3.441], [12.552, 5.307, 11.755], [7.486, 0.61, 9.604], [13.388, 1.364, 0.847], [3.071, 5.756, 11.334], [4.001, 5.114, 4.099], [9.508, 4.565, 12.978], [0.353, 14.223, 6.896], [11.313, 13.789, 5.515], [7.122, 6.886, 3.76], [5.733, 12.039, 8.734], [10.699, 6.042, 4.661]], "Se": [[6.822, 10.372, 5.951], [10.454, 6.514, 11.867], [1.016, 11.462, 1.546], [5.031, 4.384, 10.895], [4.812, 6.357, 14.042], [1.906, 4.461, 13.014], [8.271, 3.73, 5.613], [9.466, 4.247, 2.198], [8.26, 10.618, 1.539], [6.152, 4.757, 3.106], [11.673, 4.85, 6.509], [0.923, 5.509, 6.203], [9.115, 0.903, 3.007], [2.475, 4.998, 2.208], [11.706, 3.552, 13.231], [0.034, 12.324, 11.308], [3.107, 2.968, 7.101], [6.782, 2.829, 0.518], [6.435, 7.858, 11.488], [2.549, 9.981, 12.775], [9.867, 11.833, 5.126], [7.881, 12.995, 8.112], [1.043, 1.052, 2.349], [10.209, 8.2, 5.623], [2.418, 12.145, 8.846], [13.007, 9.08, 12.721], [6.318, 6.741, 6.054], [1.666, 4.744, 9.643], [12.442, 13.441, 0.249], [12.675, 12.763, 7.202], [6.279, 2.183, 8.163], [1.017, 7.843, 1.147], [4.822, 8.486, 8.619], [12.617, 13.347, 3.509], [13.399, 1.819, 5.822], [11.861, 9.088, 8.898], [4.329, 0.118, 0.102], [1.051, 8.943, 9.904], [5.155, 11.846, 2.552], [0.368, 1.434, 12.995], [3.578, 12.201, 5.601], [7.219, 10.868, 11.886], [1.635, 9.177, 6.595], [12.232, 4.061, 9.717], [10.251, 1.797, 8.1], [8.118, 7.339, 0.581], [12.788, 9.736, 4.073], [8.435, 9.096, 8.672], [10.55, 11.677, 12.264], [5.408, 8.368, 2.959], [1.817, 8.856, 4.267], [8.726, 3.176, 11.155], [12.007, 6.785, 1.289], [5.507, 13.719, 10.539], [5.557, 1.46, 4.533], [0.426, 1.119, 9.033], [12.914, 3.852, 2.852], [7.841, 13.727, 14.166]]}}, "structure_relaxed_by_dft": {"cubic_cell_side_angstrom": 14.176, "positions_angstrom": {"As": [[6.417, 5.478, 12.397], [10.062, 2.744, 3.903], [0.574, 2.766, 4.083], [4.087, 13.94, 2.03], [7.455, 1.589, 6.283], [14.15, 7.637, 6.573], [6.104, 0.989, 12.998], [8.856, 2.074, 0.82], [1.779, 13.945, 10.377], [5.01, 8.64, 6.11], [13.074, 8.95, 0.884], [4.113, 13.436, 7.525], [9.809, 4.136, 7.671], [6.891, 7.256, 9.108], [6.379, 9.211, 0.971], [5.763, 12.246, 4.553], [9.29, 9.532, 12.141], [2.974, 5.146, 7.666], [0.996, 8.167, 12.056], [3.63, 2.578, 4.741], [2.558, 9.521, 0.88], [3.695, 4.171, 0.395], [11.086, 11.315, 3.201], [13.577, 7.457, 8.998], [9.659, 9.134, 0.422], [8.404, 12.75, 11.854], [10.155, 7.643, 7.866], [0.635, 11.042, 3.716], [10.914, 2.317, 10.509], [12.894, 13.971, 12.17], [13.028, 6.291, 3.437], [12.626, 5.244, 11.903], [7.476, 0.547, 9.624], [13.274, 1.303, 0.995], [3.064, 5.691, 11.367], [4.084, 5.005, 4.153], [9.494, 4.575, 12.986], [0.362, 0.117, 6.945], [11.252, 13.675, 5.6], [7.142, 6.816, 3.666], [5.823, 11.882, 8.498], [10.798, 5.984, 4.614]], "Se": [[6.693, 10.423, 5.919], [10.572, 6.527, 12.024], [0.971, 11.304, 1.289], [4.932, 4.189, 10.987], [4.817, 6.268, 14.031], [1.805, 4.508, 13.079], [8.412, 3.823, 5.629], [9.431, 4.152, 2.095], [8.215, 10.608, 1.689], [6.184, 4.645, 3.087], [11.806, 4.971, 6.536], [1.148, 5.576, 6.13], [8.941, 0.854, 2.92], [2.515, 5.02, 2.304], [11.651, 3.474, 13.237], [0.368, 12.336, 11.502], [2.978, 2.785, 7.048], [6.555, 2.687, 0.482], [6.296, 7.717, 11.4], [2.726, 9.736, 12.642], [9.861, 11.678, 5.231], [7.876, 13.03, 7.901], [1.065, 1.019, 2.426], [10.092, 8.143, 5.472], [2.398, 12.238, 8.769], [13.03, 9.163, 12.606], [6.37, 6.674, 5.974], [1.636, 4.732, 9.628], [12.327, 13.362, 0.306], [12.791, 12.607, 7.092], [6.415, 2.335, 8.272], [0.955, 7.704, 1.07], [4.816, 8.317, 8.524], [12.416, 13.332, 3.479], [13.213, 1.81, 5.781], [11.84, 9.137, 8.701], [4.026, 14.174, 13.9], [0.977, 9.054, 9.813], [4.866, 11.617, 2.395], [0.183, 1.559, 12.994], [3.529, 12.345, 5.443], [7.174, 10.677, 11.948], [1.674, 9.354, 6.535], [12.291, 4.139, 9.76], [10.407, 1.838, 8.132], [7.982, 7.385, 0.538], [12.791, 9.722, 3.964], [8.404, 9.095, 8.64], [10.514, 11.622, 12.207], [5.383, 8.304, 3.002], [1.929, 9.032, 4.22], [8.761, 3.343, 11.047], [11.916, 6.781, 1.359], [5.532, 13.509, 10.408], [5.745, 1.405, 4.595], [0.199, 1.16, 9.115], [13.008, 3.908, 2.822], [7.697, 13.646, 14.011]]}}, "run_times": ["melt and quench on a learned NEP in LAMMPS, and an anneal on PET-MAD-S 1.6, 6 runs (100 atoms): 888 to 1,124 s each on 4 vCPUs (AMD EPYC).", "r²SCAN+rVV10 relaxation in VASP, 6 runs (100 atoms): 421 to 1,411 s each on 16 vCPUs (AMD EPYC, Intel Xeon).", "r²SCAN response to a field in VASP, 3 runs (100 atoms): 1,342 to 3,246 s each on 16 vCPUs (AMD EPYC).", "r²SCAN+rVV10 force constants in VASP, 3 runs (100 atoms): 529 to 800 s each on 16 vCPUs (AMD EPYC).", "r²SCAN+rVV10 elastic constants in VASP, 6 runs (100 atoms): 658 to 984 s each on 16 vCPUs (AMD EPYC, Intel Xeon).", "HSE06 levels in VASP, 4 runs (100 atoms): 150 to 220 s each on 16 vCPUs (AMD EPYC).", "r²SCAN optical spectrum in VASP, 4 runs (100 atoms): 362 to 926 s each on 16 vCPUs (AMD EPYC, Intel Xeon).", "r²SCAN response to a field in VASP, with no result: 5,145 s on 16 vCPUs (AMD EPYC)."]}